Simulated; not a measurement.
{"formula": "CrB2", "space_group": "P6_3/mmc", "property": "shifts of the vibrations at Γ with pressure", "method": {"name": "harmonic modes at Γ, from force constants by displacements in r²SCAN, in cells with 2% less and more volume, with the shape and atoms relaxed, in the same magnetic order", "program": "The DFT code, with our own scripts for the modes and their slopes", "known_error": "In our only test on a metal, Sb, the slope was nearly twice the measured one, while in 14 insulators without moments, half of 62 measured slopes, all under 10 cm⁻¹ per GPa, were met within 0.4."}, "notes": ["A Grüneisen parameter is −d ln ν/d ln V, and a slope is that times the frequency over the bulk modulus, both at zero pressure and 0 K.", "In our tests, two codes' Grüneisen parameters differed by up to 0.15 for lines above 170 cm⁻¹, and mostly by up to 0.4 for those from 90 to 150, and none under 90 was compared. For a line near 90 cm⁻¹ that pressure softens fast, they were −5.9 and −4.4.", "In our tests on 20 non-magnetic metals in r²SCAN, 1.5 times the k-points along each axis changed the highest line's Grüneisen parameter by 3% or less in 18, and by 10 and 14% in the other two.", "The magnetic order lowers the symmetry, and so splits some lines. Their means are given.", "The k-points can move a metal's low modes far: in our tests a denser mesh raised one by half in one metal, and made a large imaginary one real in another.", "The remaining notes are on the crystal's structure and ground state.", "r²SCAN puts the magnetic metals Cr, Fe and Co too low in energy beside many of their compounds, so one that has been made can seem unstable, most of all where that element is among its competing phases."], "caution": "Some of these results are doubtful; see the notes after them.", "values": {"highest_mode_slope_cm-1_per_GPa": 5.1, "highest_mode_gruneisen_parameter": 1.39, "least_gruneisen_parameter_of_modes_from_50_cm-1": 1.12, "modes": [{"frequency_cm-1": 157, "symmetry": "E2g", "allowed_in": "Raman", "gruneisen_parameter": 1.3, "slope_cm-1_per_GPa": 0.7, "kinetic_energy_and_motion": "Cr 78%, B 22%"}, {"frequency_cm-1": 186, "symmetry": "E2u", "allowed_in": "neither Raman nor infrared", "gruneisen_parameter": 1.69, "slope_cm-1_per_GPa": 1.1, "kinetic_energy_and_motion": "Cr 72%, B 28%"}, {"frequency_cm-1": 266, "symmetry": "B2u", "allowed_in": "neither Raman nor infrared", "gruneisen_parameter": 1.82, "slope_cm-1_per_GPa": 1.7, "kinetic_energy_and_motion": "Cr 80%, B 20%"}, {"frequency_cm-1": 273, "symmetry": "E1g", "allowed_in": "Raman", "gruneisen_parameter": 1.58, "slope_cm-1_per_GPa": 1.5, "kinetic_energy_and_motion": "Cr 100%"}, {"frequency_cm-1": 285, "symmetry": "B1g", "allowed_in": "neither Raman nor infrared", "gruneisen_parameter": 1.57, "slope_cm-1_per_GPa": 1.6, "kinetic_energy_and_motion": "Cr 77%, B 23%"}, {"frequency_cm-1": 377, "symmetry": "E1u", "allowed_in": "infrared", "gruneisen_parameter": 1.52, "slope_cm-1_per_GPa": 2.0, "kinetic_energy_and_motion": "B 94%"}, {"frequency_cm-1": 401, "symmetry": "E2u", "allowed_in": "neither Raman nor infrared", "gruneisen_parameter": 1.56, "slope_cm-1_per_GPa": 2.2, "kinetic_energy_and_motion": "B 72%, Cr 28%"}, {"frequency_cm-1": 407, "symmetry": "A1g", "allowed_in": "Raman", "gruneisen_parameter": 1.64, "slope_cm-1_per_GPa": 2.4, "kinetic_energy_and_motion": "Cr 100%"}, {"frequency_cm-1": 490, "symmetry": "B1g", "allowed_in": "neither Raman nor infrared", "gruneisen_parameter": 1.18, "slope_cm-1_per_GPa": 2.0, "kinetic_energy_and_motion": "B 96%"}, {"frequency_cm-1": 497, "symmetry": "A2u", "allowed_in": "infrared", "gruneisen_parameter": 1.12, "slope_cm-1_per_GPa": 2.0, "kinetic_energy_and_motion": "B 100%"}, {"frequency_cm-1": 528, "symmetry": "E2g", "allowed_in": "Raman", "gruneisen_parameter": 1.43, "slope_cm-1_per_GPa": 2.7, "kinetic_energy_and_motion": "B 79%, Cr 21%"}, {"frequency_cm-1": 532, "symmetry": "E1u", "allowed_in": "infrared", "gruneisen_parameter": 1.45, "slope_cm-1_per_GPa": 2.7, "kinetic_energy_and_motion": "B 77%, Cr 23%"}, {"frequency_cm-1": 542, "symmetry": "A2u", "allowed_in": "infrared", "gruneisen_parameter": 2.3, "slope_cm-1_per_GPa": 4.4, "kinetic_energy_and_motion": "B 79%, Cr 21%"}, {"frequency_cm-1": 564, "symmetry": "B1g", "allowed_in": "neither Raman nor infrared", "gruneisen_parameter": 1.65, "slope_cm-1_per_GPa": 3.3, "kinetic_energy_and_motion": "B 82%, Cr 18%"}, {"frequency_cm-1": 643, "symmetry": "A2u", "allowed_in": "infrared", "gruneisen_parameter": 1.57, "slope_cm-1_per_GPa": 3.6, "kinetic_energy_and_motion": "B 92%"}, {"frequency_cm-1": 651, "symmetry": "B2u", "allowed_in": "neither Raman nor infrared", "gruneisen_parameter": 1.53, "slope_cm-1_per_GPa": 3.5, "kinetic_energy_and_motion": "B 80%, Cr 20%"}, {"frequency_cm-1": 699, "symmetry": "E1g", "allowed_in": "Raman", "gruneisen_parameter": 1.35, "slope_cm-1_per_GPa": 3.3, "kinetic_energy_and_motion": "B 100%; stretches B–B"}, {"frequency_cm-1": 702, "symmetry": "E2g", "allowed_in": "Raman", "gruneisen_parameter": 1.34, "slope_cm-1_per_GPa": 3.3, "kinetic_energy_and_motion": "B 100%; stretches B–B"}, {"frequency_cm-1": 714, "symmetry": "B1g", "allowed_in": "neither Raman nor infrared", "gruneisen_parameter": 1.38, "slope_cm-1_per_GPa": 3.5, "kinetic_energy_and_motion": "B 99%"}, {"frequency_cm-1": 715, "symmetry": "A1g", "allowed_in": "Raman", "gruneisen_parameter": 1.38, "slope_cm-1_per_GPa": 3.5, "kinetic_energy_and_motion": "B 100%"}, {"frequency_cm-1": 1042, "symmetry": "E1u", "allowed_in": "infrared", "gruneisen_parameter": 1.4, "slope_cm-1_per_GPa": 5.1, "kinetic_energy_and_motion": "B 100%; stretches B–B"}, {"frequency_cm-1": 1048, "symmetry": "E2g", "allowed_in": "Raman", "gruneisen_parameter": 1.39, "slope_cm-1_per_GPa": 5.1, "kinetic_energy_and_motion": "B 100%; stretches B–B"}], "bulk_modulus_GPa": 284, "percent_change_of_axes_for_1_percent_of_volume": {"a": 0.34, "c": 0.32}}, "measured": ["Measured on CrB2 (P6/mmm): bulk modulus 228 GPa.", "Measured on CrB2 (P6/mmm): bulk modulus 240.2 GPa (single crystal, 300 K, rectangular parallelepiped resonance).", "Measured on CrB2 (P6/mmm): bulk modulus 230 GPa (powder, high-pressure X-ray diffraction)."], "structure": {"cell": {"a": 2.904, "c": 12.737}, "sites": [["Cr", "4f", "1/3", "2/3", 0.639], ["B", "2b", 0, 0, 0.25], ["B", "2c", "1/3", "2/3", 0.25], ["B", "4f", "1/3", "2/3", 0.025]], "relaxed_in": "r²SCAN", "starting_structure": "a guess, made by putting other elements into another crystal's structure, and relaxing or resizing it with learned potentials"}, "ground_state": {"method": "r²SCAN", "program": "dft", "energy_above_hull_meV_per_atom": 11, "magnetic_order": "antiferromagnetic", "kind_of_order_is_decided_in_this_method": false}, "notes_on_the_results": {"notes": ["If it's really a metal, free electrons largely hide the infrared lines.", "A separate calculation of its harmonic spectrum, by frozen waves, found no imaginary mode at its own wavevectors.", "The remaining notes are on the crystal's structure and ground state.", "The crystal lies 11 meV per atom above another structure of this formula, a measured one (COD 1510641) in space group P6/mmm.", "The magnetic order is undecided, since the lowest states are too close to rank with confidence. DFT often gives a metal weak moments that the real one lacks, so this one's may not be real."]}, "run_times": {"this_property": ["r²SCAN relaxation in a fixed cell, 6 runs (24 atoms, 468 k-points, spin-polarised): from 29 s (3 steps) to 42 s (4 steps) on 16 vCPUs (AMD EPYC), summing to 3.4 min.", "r²SCAN finite-difference Γ-point phonons with their ground state, 3 runs (24 atoms, 468 k-points, spin-polarised): 54 to 75 min each on 16 vCPUs (Intel Xeon), summing to 3.1 h.", "Together these used 51 vCPU-hours."]}}